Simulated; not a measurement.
{"material": "Er on In₂AsP(110)", "family": "semiconductors under one contact", "design": {"semiconductor": "In2AsP", "face": "(110)", "contact": "Er"}, "name": "Er on In₂AsP(110)", "semiconductor": "In2AsP", "semiconductor_face": "(110)", "contact": "Er", "contact_structure": "hcp", "contact_space_group": "P6_3/mmc", "spin": "none, so any magnetic order is left out", "terminating_element": null, "segregated_element": null, "method": "Periodic cells of alternating semiconductor and contact, each with two interfaces and its own orientation of the contact, which takes the strain. The learned potential PET-MAD chose each cell's endings and arrangement. Our DFT code then relaxed all but the semiconductor's middle in r²SCAN (PAW, 480 eV). A barrier joins r²SCAN's Fermi level to the bulk's HSE06 band edges through the electrostatic potential in that middle, with spin–orbit coupling in the valence edge. It and the interface energy are means of the cell's two interfaces. The interface energy is against the bulk semiconductor and the strained contact, whose strain energy is the learned potential's, at the chemical potentials given, which are in the middle of any range that is left free, and against the pure element for any added atoms. That with no reservoir has each cell at the potentials that favour it least, of those that the two crystals allow with the difference between the two mixed elements held as given. A relaxation has settled once its forces are under 0.12 eV/Å and the next step promises under 0.03 eV, or once they are under 0.35 eV/Å and two steps have gained under 0.03 eV.", "check_against_measurements": {"summary": "The calculated electron barriers were compared with 84 published values, for cleanly laid metals and a few silicides on 16 semiconductors, and their difference between two semiconductors under one contact was 0.42 eV off (root mean square), or 0.38 eV without two partly finished cases. Diamond, SiC, GaN and ZnO were then set aside, as their barriers had been 0.6 to 1.2 eV off in separate checks of changing the contact, and on the other eleven it was 0.30 eV off, against 0.58 eV for predicting none, with barriers that were 0.16 eV too low on average, and nearly 0.4 eV on ZnS, ZnTe and CdTe. The difference between two contacts on one III–V crystal was worse than predicting none, and so was that between two nitrides or other such compounds on Si or Ge. On Ge, counting a later comparison, six of the seven contacts that were calculated under 0.35 eV measure 0.49 to 0.60. The ordered alloys, InAs, GaSb, AlSb, AlP, BP, BAs, BeTe, CdSe, the polar faces of CdS, compound contacts on any of these but Si and Ge, hole barriers, interface energies and the effect of changing the face are unchecked.", "properties": {"electron barrier": {"bar": "missed, with an error in a change of 0.42 eV, against a bar of 0.40 and 1.50 for predicting no change, once two partly finished cases are counted", "least_change_taken_as_resolved": "0.45 eV"}}, "failed": {"a barrier's change between two contacts on one III–V crystal": "an error in a change of 0.22 eV, against a bar of 0.40 and 0.17 for predicting no change", "a barrier's change between two nitrides or other such compounds on Si or Ge": "an error in a change of 0.36 eV, against a bar of 0.40 and 0.26 for predicting no change"}}, "known_limit": "Where our DFT code holds a lanthanide's 4f shell in the core, it uses pslibrary's PAW files with an added f projector. That projector was set by agreement with VASP, so a repeat in VASP isn't wholly independent.", "notes": ["arsenic's chemical potential is against its layers as r²SCAN relaxed them, which lie much further apart than in grey arsenic", "the 4f electrons of Er are held in the core, as for a trivalent atom", "every interface is clean and at 0 K; the search lets the outer 3 to 4 Å of each crystal mix, which for a reactive metal can take up most or all of the contact, as that may be only 11 Å thick", "the search is short and can miss the lowest arrangement, and the barriers have no image lowering or band bending", "the k-mesh is shifted to leave out the zone's centre, so states at a band's very edge aren't sampled; a negative barrier means that the Fermi level lies in the band, and its size is rough", "VASP supplied the band edges' small steps from the k-mesh to the true extrema, and the spin–orbit shift", "the learned potential was given Y in place of Er", "the two mixed elements' chemical potentials differ as the energies of formation of InAs and InP do, or as nearly as the contact allows", "In₂AsP is an ordered crystal, which stands for the alloy with equal parts"], "caution": "Some of these results are doubtful; see the notes after them.", "electron_barrier_eV": -0.04, "hole_barrier_eV": 0.79, "hse06_band_gap_eV": 0.75, "interface_energy_J_per_m2": -4.01, "interface_energy_with_no_reservoir_J_per_m2": -3.73, "values_are": "means over the cells", "cells_without_a_result": 0, "barrier_standard_error_eV": 0.25, "barrier_standard_error_is": "from the difference between a cell's two interfaces", "chemical_potentials_against_the_elements_eV": {"In": -0.37, "As": -0.39, "P": -0.37, "Er": 0.0}, "cells": [{"contact_face": "(10-10)", "contact_strains_percent": [2.6, -6.0], "area_angstrom2": 76.5, "formula": "As21Er34In36P22", "electron_barrier_eV": -0.04, "hole_barrier_eV": 0.79, "interface_energy_J_per_m2": -4.01, "rough_electron_barriers_at_the_semiconductors_upper_and_lower_faces_from_the_field_in_its_middle_eV": [0.21, -0.29], "k_mesh": [4, 4, 1], "largest_force_eV_per_angstrom": 0.103, "relaxation_settled": true, "thickest_mixed_layer_angstrom": 6.7, "contact_atoms": 34, "contact_atoms_over_3.6_angstrom_from_the_semiconductors": 2, "structure_from_the_learned_potential": {"lattice_angstrom": [[4.248, 6.001, 0.0], [-8.496, 6.001, 0.0], [2.353, -3.294, 39.913]], "species": ["Er", "Er", "P", "P", "As", "Er", "Er", "As", "Er", "Er", "P", "In", "In", "Er", "In", "Er", "As", "Er", "Er", "In", "As", "As", "In", "In", "In", "P", "P", "In", "In", "P", "As", "As", "As", "In", "In", "In", "In", "P", "In", "P", "In", "P", "As", "As", "As", "In", "In", "In", "In", "P", "In", "P", "In", "P", "As", "As", "As", "In", "In", "In", "In", "P", "In", "P", "In", "P", "In", "In", "As", "As", "In", "As", "In", "P", "In", "In", "In", "In", "As", "P", "In", "As", "Er", "Er", "Er", "Er", "P", "Er", "Er", "P", "P", "As", "P", "Er", "Er", "Er", "As", "Er", "Er", "P", "Er", "Er", "Er", "Er", "Er", "Er", "Er", "Er", "Er", "Er", "Er", "Er", "Er"], "cartesian_positions_angstrom": [[-4.826, 7.582, -17.595], [-6.94, 4.873, -17.995], [-2.855, 1.888, -17.139], [-3.39, 9.294, -15.98], [1.89, 2.374, -14.015], [-3.84, 7.458, -14.058], [-6.615, 5.302, -14.394], [-0.265, 4.983, -15.836], [0.882, 7.299, -14.133], [-0.545, 3.828, -13.325], [-0.734, 0.418, -13.93], [-3.554, 4.361, -13.193], [-1.8, 8.974, -12.344], [2.893, 4.225, -12.138], [-5.14, 6.16, -11.405], [-2.034, 6.21, -10.702], [0.638, 5.905, -11.648], [0.493, 1.106, -11.421], [-2.988, 2.404, -10.309], [-0.105, 3.852, -9.867], [-4.08, 4.751, -9.344], [-4.163, 10.748, -9.654], [-1.993, 9.212, -9.447], [-5.957, 8.655, -9.476], [0.079, 5.826, -7.603], [2.035, 7.593, -7.627], [-2.015, 7.498, -7.483], [4.095, 6.12, -7.39], [-4.19, 6.189, -7.22], [-6.382, 7.451, -7.324], [-4.248, 4.501, -5.309], [-4.248, 10.502, -5.309], [0.0, 4.501, -5.309], [-2.124, 8.954, -5.309], [-6.372, 8.954, -5.309], [-2.124, 2.953, -5.309], [-4.248, 6.048, -3.186], [-2.124, 7.501, -3.186], [0.0, 0.047, -3.186], [-6.372, 7.501, -3.186], [0.0, 6.048, -3.186], [-2.124, 1.5, -3.186], [-4.248, 4.501, -1.062], [-4.248, 10.502, -1.062], [0.0, 4.501, -1.062], [-2.124, 8.954, -1.062], [-6.372, 8.954, -1.062], [-2.124, 2.953, -1.062], [-4.248, 6.048, 1.062], [-2.124, 7.501, 1.062], [0.0, 0.047, 1.062], [-6.372, 7.501, 1.062], [0.0, 6.048, 1.062], [-2.124, 1.5, 1.062], [-4.248, 4.501, 3.186], [-4.248, 10.502, 3.186], [0.0, 4.501, 3.186], [-2.124, 8.954, 3.186], [-6.372, 8.954, 3.186], [-2.124, 2.953, 3.186], [-4.248, 6.048, 5.309], [-2.124, 7.501, 5.309], [0.0, 0.047, 5.309], [-6.372, 7.501, 5.309], [0.0, 6.048, 5.309], [-2.124, 1.5, 5.309], [2.099, 3.092, 7.29], [-2.125, 8.946, 7.44], [-4.278, 10.554, 7.493], [-4.135, 4.411, 7.431], [-2.015, 2.754, 7.578], [-0.05, 4.585, 7.503], [-0.707, 0.598, 9.142], [-6.758, 7.441, 9.205], [0.435, 5.743, 9.834], [-4.904, 5.709, 9.558], [-1.632, 7.83, 9.994], [-5.732, 10.846, 11.339], [-1.42, 10.066, 11.466], [-3.511, 6.874, 11.479], [-6.403, 8.094, 11.588], [1.425, 6.17, 13.544], [0.731, 8.776, 12.894], [-1.36, 5.772, 12.952], [-3.251, 9.042, 13.285], [-5.135, 6.004, 13.563], [-0.748, 3.172, 13.13], [1.648, 3.566, 14.301], [4.101, 6.652, 13.382], [-3.177, 4.688, 14.819], [-1.193, 7.836, 14.698], [-2.99, 11.158, 15.236], [-4.893, 8.089, 15.388], [-1.339, 3.123, 16.119], [-2.898, 6.739, 16.531], [-0.847, 9.762, 16.562], [0.967, 3.937, 17.502], [-6.726, 7.134, 17.227], [0.77, 6.474, 16.326], [3.256, 6.846, 18.036], [-4.624, 10.136, 17.27], [-4.53, 5.358, 19.854], [-0.19, 2.683, 20.087], [-2.449, 8.572, 19.634], [1.942, 5.34, 20.086], [-3.528, 11.635, 20.352], [1.004, 8.406, 19.017], [-5.415, 8.203, 21.374], [-1.209, 5.526, 19.132], [-1.922, 10.692, 23.488], [3.544, 7.213, 23.542], [-3.455, 7.266, 24.113], [0.916, 4.27, 23.12]]}, "structure_relaxed_in_r2scan": {"lattice_angstrom": [[4.248, 6.001, 0.0], [-8.496, 6.001, 0.0], [2.313, -3.509, 39.097]], "species": ["Er", "Er", "P", "P", "As", "Er", "Er", "As", "Er", "Er", "P", "In", "In", "Er", "In", "Er", "As", "Er", "Er", "In", "As", "As", "In", "In", "In", "P", "P", "In", "In", "P", "As", "As", "As", "In", "In", "In", "In", "P", "In", "P", "In", "P", "As", "As", "As", "In", "In", "In", "In", "P", "In", "P", "In", "P", "As", "As", "As", "In", "In", "In", "In", "P", "In", "P", "In", "P", "In", "In", "As", "As", "In", "As", "In", "P", "In", "In", "In", "In", "As", "P", "In", "As", "Er", "Er", "Er", "Er", "P", "Er", "Er", "P", "P", "As", "P", "Er", "Er", "Er", "As", "Er", "Er", "P", "Er", "Er", "Er", "Er", "Er", "Er", "Er", "Er", "Er", "Er", "Er", "Er", "Er"], "cartesian_positions_angstrom": [[-4.666, 7.426, -17.298], [-6.623, 4.72, -17.424], [-2.617, 1.701, -16.7], [-3.494, 9.121, -15.683], [1.611, 3.073, -13.88], [-4.493, 7.578, -13.811], [-6.636, 4.916, -14.067], [-0.369, 4.667, -16.616], [1.544, 7.75, -13.892], [-0.644, 4.812, -13.65], [-0.534, 0.203, -13.927], [-3.605, 4.568, -13.021], [-1.456, 8.024, -13.086], [2.532, 4.804, -11.989], [-5.394, 6.22, -11.246], [-2.22, 6.322, -10.022], [0.288, 6.418, -11.514], [0.428, 1.612, -11.855], [-2.796, 2.474, -10.02], [-0.142, 4.021, -9.857], [-4.377, 4.63, -9.377], [-4.31, 11.152, -9.833], [-2.399, 9.332, -10.306], [-5.982, 8.817, -9.589], [0.023, 5.888, -7.557], [2.059, 7.571, -7.498], [-2.095, 7.55, -7.572], [4.191, 6.156, -7.386], [-4.24, 6.166, -7.249], [-6.352, 7.561, -7.398], [-4.248, 4.501, -5.309], [-4.248, 10.502, -5.309], [0.0, 4.501, -5.309], [-2.124, 8.954, -5.309], [-6.372, 8.954, -5.309], [-2.124, 2.953, -5.309], [-4.248, 6.048, -3.186], [-2.124, 7.501, -3.186], [0.0, 0.047, -3.186], [-6.372, 7.501, -3.186], [0.0, 6.048, -3.186], [-2.124, 1.5, -3.186], [-4.248, 4.501, -1.062], [-4.248, 10.502, -1.062], [0.0, 4.501, -1.062], [-2.124, 8.954, -1.062], [-6.372, 8.954, -1.062], [-2.124, 2.953, -1.062], [-4.248, 6.048, 1.062], [-2.124, 7.501, 1.062], [0.0, 0.047, 1.062], [-6.372, 7.501, 1.062], [0.0, 6.048, 1.062], [-2.124, 1.5, 1.062], [-4.248, 4.501, 3.186], [-4.248, 10.502, 3.186], [0.0, 4.501, 3.186], [-2.124, 8.954, 3.186], [-6.372, 8.954, 3.186], [-2.124, 2.953, 3.186], [-4.248, 6.048, 5.309], [-2.124, 7.501, 5.309], [0.0, 0.047, 5.309], [-6.372, 7.501, 5.309], [0.0, 6.048, 5.309], [-2.124, 1.5, 5.309], [2.07, 3.06, 7.316], [-2.085, 8.968, 7.436], [-4.28, 10.528, 7.48], [-4.138, 4.497, 7.482], [-2.029, 2.771, 7.593], [-0.038, 4.589, 7.525], [-0.791, 0.542, 9.121], [-6.866, 7.437, 9.248], [0.523, 5.713, 9.912], [-4.943, 5.8, 9.636], [-1.602, 7.799, 9.955], [-5.522, 10.933, 11.528], [-1.218, 9.997, 11.439], [-3.503, 7.018, 11.454], [-6.839, 8.29, 11.595], [1.289, 6.159, 13.433], [0.7, 8.817, 13.037], [-1.476, 5.824, 12.958], [-3.211, 9.16, 13.238], [-5.212, 6.149, 13.39], [-0.855, 3.206, 13.27], [1.592, 3.607, 14.271], [3.846, 6.742, 14.002], [-3.318, 4.876, 14.717], [-1.256, 7.898, 14.656], [-2.812, 11.16, 15.177], [-4.887, 8.191, 15.223], [-1.42, 3.478, 16.083], [-2.934, 6.841, 16.475], [-0.8, 9.826, 16.478], [1.075, 4.003, 17.349], [-6.715, 7.22, 17.055], [0.702, 6.56, 16.152], [3.198, 6.994, 17.386], [-4.566, 10.207, 17.098], [-4.358, 5.515, 19.724], [-0.083, 2.528, 19.698], [-2.181, 8.609, 19.675], [2.106, 5.575, 19.742], [-3.254, 11.547, 20.186], [1.067, 8.534, 18.785], [-5.337, 8.54, 20.212], [-1.117, 5.526, 18.892], [-1.716, 10.346, 23.06], [3.333, 6.918, 22.856], [-3.548, 7.223, 23.157], [1.102, 3.968, 22.851]]}}], "notes_on_the_results": {"notes": ["in cell 1 the two interfaces together are rich in the semiconductor's anions, as the search could choose among a face's endings and add atoms; a real contact with fewer to draw on could have another barrier", "at electron barriers under 0.10 eV the Fermi level is inside r²SCAN's own conduction band, whose electrons may hold the barrier up", "in its cell the two crystals have mixed, so the interface isn't abrupt: the barrier there is that of the mixed layer found, and not of the contact's own crystal and face, and the interface energy includes the heat of that reaction, as far as this thin cell and short search let it go", "the search could add or remove atoms at the chemical potentials given, as if from a reservoir, and the interface energy includes what that gained; had the two crystals been their only source, with pure elements left over or the alloy's proportions shifted, the same cells would give −3.73 J/m², or less if those elements reacted in turn", "the learned potential has this contact's own cell up to 4% from r²SCAN's, so its choice of cells, and the strain energy that the interface energy rests on, are less sure"]}, "run_times": ["structure search with the learned potential PET-MAD, 3 runs (113 to 155 atoms): 642 to 1,181 s each on 16 vCPUs (AMD EPYC).", "r²SCAN relaxation in our DFT code (113 atoms): 594 s on 16 vCPUs (AMD EPYC).", "r²SCAN single point in our DFT code (113 atoms): 1,475 s on 16 vCPUs (Intel Xeon)."]}